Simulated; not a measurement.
{"formula": "Ge2TeS2", "space_group": "Cc", "property": "second-order optical susceptibility", "method": {"name": "r²SCAN perturbation theory to third order, for the electrons at low frequency with the ions held, on the structure from r²SCAN+rVV10", "program": "The DFT code, with our own scripts for the figures over directions", "known_error": "In our tests on CdTe, ZnGeP₂, GaAs and ZnO, whose gaps in r²SCAN are under 1.5 eV, the largest entries were 1.2, 1.2, 1.35 and 3.2 times those measured with infrared light (ZnO's by Zu et al., arXiv:2304.14532), and a smaller entry was far rougher."}, "notes": ["The response has local fields but no excitons, and keeps r²SCAN's own gap, which is about 1.5 eV on its k-mesh, though a mesh can miss the band edges.", "d is half of χ⁽²⁾, in Voigt's notation with x along a, y along b and z normal to both. Symmetry, and Kleinman's at low frequency, gives the entries that aren't listed, and all change sign in the inverted crystal.", "A powder's d is Kurtz and Perry's root mean square over orientations, which ignores phase matching. The largest d is a size, without its sign.", "The values leave out spin–orbit coupling.", "The remaining notes are on the crystal's structure and ground state.", "The gap in r²SCAN+rVV10 is typically 20 to 30% too narrow, by our tests."], "values": {"powder_d_pm_per_V": 78.3, "largest_d_with_pump_and_harmonic_polarised_alike_pm_per_V": 141, "light_polarised_for_that_d": "at θ = 86° from z and φ = 127° from x", "d_pm_per_V": {"d12": -117, "d11": -22.8, "d13": 19.3, "d31": 16.3, "d32": 10.8, "d33": 1.14}, "refractive_indices_for_light_polarised": {"at θ = 10° from z and φ = 0° from x": 2.237, "at θ = 80° from z and φ = 180° from x": 2.509, "along b": 2.806}, "miller_ratio_pm_per_V": 0.499}, "structure": {"cell": {"a": 9.668, "b": 14.206, "c": 6.706, "beta": 135.03}, "sites": [["Ge", "4a", 0, 0.0596, 0], ["Ge", "4a", 0.229, 0.2313, 0.1463], ["Te", "4a", 0.3291, 0.4151, -0.0218], ["S", "4a", 0.3203, 0.0742, 0.2941], ["S", "4a", 0.4578, 0.2965, 0.6099]], "relaxed_in": "r²SCAN+rVV10", "starting_structure": "a calculated one from the Alexandria database"}, "ground_state": {"method": "r²SCAN+rVV10", "program": "dft", "energy_above_hull_meV_per_atom": 159, "magnetic_order": "none"}, "notes_on_the_results": {"notes": ["Miller's ratio is the powder's d over the cube of the mean linear susceptibility. The run bounds its own numerical error at 0.09 pm/V in an entry of d."]}, "run_times": {"this_property": ["r²SCAN DFPT Raman tensors and χ⁽²⁾ with their ground state (10 atoms, 4×4×4 k-mesh, 112-point k-mesh for the density and further k-points of its own for the field's response): 5.2 min on 16 vCPUs (Intel Xeon)."]}}